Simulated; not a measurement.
{"material": "amorphous Y₀.₇La₀.₃O₁.₀₉N₀.₂₇ on Si", "family": "amorphous insulators on silicon, germanium and other cubic channels", "design": {"channel": "Si", "host": "Y", "guest": "La", "share": 0.3, "nitrogen": 0.2}, "what": "one periodic stack of amorphous Y₀.₇La₀.₃O₁.₀₉N₀.₂₇ and Si(001), with two interfaces", "formula": "La14Y32N16O61Si88", "method": "A stack is periodic, with two abrupt interfaces on Si(001), and has no native oxide, interlayer, hydrogen or fixed charge. The insulator has just enough extra anions to take the electrons of the faces' cut bonds. The insulator was melted and quenched between the faces by the learned potential PET-MAD, with every mass set to 25 u, under restraints that keep the channel whole, its back bonds free of anions, the anions apart and the film unpolarised. Then r²SCAN relaxed it for up to about eight steps at one k-point, with the channel's inner planes held, and lined up the two sides by the potentials at their atoms. The insulator's edges are medians over 6 cells of the glass alone, which PET-MAD quenched and r²SCAN relaxed. They are from PBE0 with 1/ε∞ of exact exchange, in one snapshot of PET-MAD's zero-point and 300 K vibrations. The channel's edges are HSE06's at r²SCAN's lattice, with the valence edge raised as spin–orbit coupling raises r²SCAN's. The code is our DFT code, but for the channel's lattice and spin–orbit shift and the glass's ε∞, which are VASP's.", "check_against_measurements": {"summary": "This method failed its check, against internal photoemission from one group on 12 channels and photoemission from seven groups on silicon. Between channels, a change in the insulator's conduction edge over the channel's valence edge was 0.68 eV off (root mean square), where 0.5 was allowed and predicting no change gives 0.70. A change of insulator was 0.69 eV off for electrons, against 0.64, and 0.87 for holes, against 0.92. Without silica, both were about twice as far off as predicting no change. Against internal photoemission, the conduction edges of insulators other than silica lay 0.5 eV too low on silicon, on average, and 0.5 eV too high on germanium. Barriers for holes were 0.7 eV too high on average, and Al₂O₃'s and HfO₂'s on silicon 0.9 to 2.3 eV too high. Nine of the alloy channels weren't compared, SiGe among them. The channel's gap, which the barrier for electrons subtracts, is unchecked, as are the density, the permittivity and the bonds.", "properties": {}}, "caveats": ["The potential feels no long-range field, and it sets where the ions near the interface end up, and so the interface's dipole. Melting eight pairs again in r²SCAN moved their mean barriers by up to 0.7 eV, and the standard errors leave that out.", "A stack has a gap if r²SCAN gives it over 0.3 eV at its one k-point. The others are averaged in, and the mean is unsound if they are the majority.", "By our own rule, a cell is partly crystallised if its cations' strongest Bragg peak is over half a perfect crystal's. Glassy ones have 0.15 to 0.4 of it, and some lie between.", "The hybrid's gaps of these glasses can miss those of real films by about 2 eV either way. Silica's is 9.9 eV against a measured 8.9 (Afanas'ev and Stesmans, 2000)."], "against_photoemission": "This very pair wasn't compared. In the check's Y₂O₃ on Si, the insulator's conduction edge over the channel's valence edge is 0.13 eV below the median of 2 series of measurements (whose values span 0.4 eV), and the barrier for holes is 0.14 eV below the median of 2 series of measurements (whose values span 0.8 eV). Nitrogen moves the valence edge, and this design may miss by another amount.", "this_stack": {"electron_barrier_ev": 1.294, "hole_barrier_ev": 1.325, "r2scan_gap_at_one_k_point_ev": 0.983}, "mean_of_all_stacks": {"electron_barrier_ev": 1.374, "hole_barrier_ev": 1.248, "percent_with_a_gap": 70.0}, "partly_crystallised": false, "strongest_bragg_peak_of_the_cations": 0.284, "mean_atom_of_the_channel_faces": {"bonds_to_insulator_anions": 1.938, "bonds_to_insulator_cations": 0.0, "bonds_along_the_face": 0.0, "share_with_under_four_bonds": 0.062}, "largest_force_left_ev_angstrom": 0.134, "quench_ps": 13.8, "structure_from_learned_potential": {"lattice_angstrom": [[10.88, 0.0, 0.0], [0.0, 10.88, 0.0], [0.0, 0.0, 32.081]], "sites_fractional": [["Si", 0.0152, 0.0145, 0.4209], ["Si", 0.2115, 0.2193, 0.4278], ["Si", 0.9835, 0.4806, 0.4245], ["Si", 0.2628, 0.7868, 0.4288], ["Si", 0.4908, 0.9709, 0.4212], ["Si", 0.7752, 0.2756, 0.4259], ["Si", 0.5191, 0.5247, 0.418], ["Si", 0.7244, 0.7313, 0.4295], ["Si", 0.1247, 0.3709, 0.3829], ["Si", 0.3708, 0.1216, 0.3834], ["Si", 0.1271, 0.8778, 0.3799], ["Si", 0.366, 0.634, 0.3832], ["Si", 0.63, 0.3761, 0.3801], ["Si", 0.8706, 0.1258, 0.3828], ["Si", 0.6283, 0.8651, 0.3801], ["Si", 0.875, 0.629, 0.3848], ["Si", 0.9977, 0.2492, 0.3395], ["Si", 0.2509, 0.0011, 0.3382], ["Si", 0.0001, 0.749, 0.34], ["Si", 0.2493, 0.4998, 0.3407], ["Si", 0.4987, 0.2482, 0.3403], ["Si", 0.749, 0.9993, 0.3398], ["Si", 0.4966, 0.7474, 0.3386], ["Si", 0.7544, 0.5039, 0.3392], ["Si", 0.125, 0.125, 0.2967], ["Si", 0.375, 0.375, 0.2967], ["Si", 0.125, 0.625, 0.2967], ["Si", 0.375, 0.875, 0.2967], ["Si", 0.625, 0.125, 0.2967], ["Si", 0.875, 0.375, 0.2967], ["Si", 0.625, 0.625, 0.2967], ["Si", 0.875, 0.875, 0.2967], ["Si", 0.0, 0.0, 0.2543], ["Si", 0.25, 0.25, 0.2543], ["Si", 0.0, 0.5, 0.2543], ["Si", 0.25, 0.75, 0.2543], ["Si", 0.5, 0.0, 0.2543], ["Si", 0.75, 0.25, 0.2543], ["Si", 0.5, 0.5, 0.2543], ["Si", 0.75, 0.75, 0.2543], ["Si", 0.125, 0.375, 0.212], ["Si", 0.375, 0.125, 0.212], ["Si", 0.125, 0.875, 0.212], ["Si", 0.375, 0.625, 0.212], ["Si", 0.625, 0.375, 0.212], ["Si", 0.875, 0.125, 0.212], ["Si", 0.625, 0.875, 0.212], ["Si", 0.875, 0.625, 0.212], ["Si", 0.0, 0.25, 0.1696], ["Si", 0.25, 0.0, 0.1696], ["Si", 0.0, 0.75, 0.1696], ["Si", 0.25, 0.5, 0.1696], ["Si", 0.5, 0.25, 0.1696], ["Si", 0.75, 0.0, 0.1696], ["Si", 0.5, 0.75, 0.1696], ["Si", 0.75, 0.5, 0.1696], ["Si", 0.125, 0.125, 0.1272], ["Si", 0.375, 0.375, 0.1272], ["Si", 0.125, 0.625, 0.1272], ["Si", 0.375, 0.875, 0.1272], ["Si", 0.625, 0.125, 0.1272], ["Si", 0.875, 0.375, 0.1272], ["Si", 0.625, 0.625, 0.1272], ["Si", 0.875, 0.875, 0.1272], ["Si", 0.9961, 0.0049, 0.0851], ["Si", 0.2559, 0.2442, 0.0846], ["Si", 0.0061, 0.4992, 0.0843], ["Si", 0.2459, 0.7513, 0.0837], ["Si", 0.5055, 0.9986, 0.0816], ["Si", 0.744, 0.2532, 0.0836], ["Si", 0.4961, 0.5071, 0.0826], ["Si", 0.7512, 0.747, 0.0817], ["Si", 0.1369, 0.3722, 0.0423], ["Si", 0.3866, 0.1332, 0.0393], ["Si", 0.1297, 0.8924, 0.0433], ["Si", 0.3613, 0.6243, 0.0383], ["Si", 0.6304, 0.3902, 0.0397], ["Si", 0.8577, 0.1127, 0.0414], ["Si", 0.6217, 0.8647, 0.0357], ["Si", 0.8962, 0.6324, 0.0405], ["Si", 0.9622, 0.2803, 0.0174], ["Si", 0.2675, 0.9967, 0.9974], ["Si", 0.9987, 0.7907, 0.9976], ["Si", 0.2611, 0.4741, 0.9904], ["Si", 0.4873, 0.2888, 0.996], ["Si", 0.7691, 0.9588, 0.9908], ["Si", 0.4559, 0.774, 0.9941], ["Si", 0.7924, 0.4875, 0.0001], ["O", 0.8812, 0.3765, 0.4355], ["Y", 0.95, 0.0235, 0.7933], ["O", 0.5091, 0.9946, 0.6238], ["Y", 0.2561, 0.2422, 0.5432], ["N", 0.2496, 0.2814, 0.8861], ["N", 0.3731, 0.3722, 0.9717], ["Y", 0.9776, 0.7341, 0.4814], ["Y", 0.3705, 0.158, 0.9244], ["N", 0.3575, 0.8853, 0.9754], ["Y", 0.7401, 0.9749, 0.5026], ["Y", 0.8987, 0.8084, 0.595], ["N", 0.8867, 0.8727, 0.9739], ["La", 0.8001, 0.3868, 0.8391], ["La", 0.7738, 0.4984, 0.6325], ["N", 0.1842, 0.5172, 0.946], ["O", 0.008, 0.5372, 0.6187], ["O", 0.0439, 0.0392, 0.7333], ["La", 0.4637, 0.6635, 0.8195], ["Y", 0.44, 0.1896, 0.6661], ["Y", 0.6712, 0.9989, 0.6649], ["N", 0.1178, 0.108, 0.445], ["O", 0.981, 0.8158, 0.7852], ["O", 0.7685, 0.9622, 0.8192], ["La", 0.6413, 0.0031, 0.8774], ["O", 0.0626, 0.8447, 0.6366], ["Y", 0.3396, 0.8754, 0.7228], ["O", 0.6044, 0.1792, 0.7679], ["N", 0.3283, 0.2402, 0.6095], ["O", 0.0323, 0.5328, 0.4698], ["Y", 0.2706, 0.0324, 0.8317], ["O", 0.7876, 0.0063, 0.7254], ["Y", 0.1171, 0.3288, 0.8246], ["O", 0.6365, 0.7873, 0.8708], ["La", 0.6652, 0.6272, 0.7295], ["O", 0.9866, 0.6931, 0.5454], ["O", 0.5231, 0.586, 0.6647], ["O", 0.6357, 0.7619, 0.7846], ["O", 0.8136, 0.5619, 0.7837], ["O", 0.7895, 0.44, 0.7013], ["O", 0.9543, 0.1522, 0.9289], ["O", 0.8743, 0.7056, 0.6979], ["O", 0.7952, 0.5758, 0.8722], ["O", 0.7567, 0.5596, 0.9574], ["O", 0.7125, 0.1207, 0.5539], ["O", 0.252, 0.7058, 0.6983], ["Y", 0.8102, 0.7368, 0.8258], ["Y", 0.1749, 0.6761, 0.6349], ["La", 0.0289, 0.9593, 0.9105], ["N", 0.8876, 0.3689, 0.9812], ["Y", 0.9505, 0.8935, 0.6969], ["O", 0.0723, 0.059, 0.8434], ["Y", 0.9879, 0.4884, 0.5502], ["O", 0.5199, 0.5144, 0.8708], ["La", 0.2648, 0.5222, 0.4857], ["O", 0.9886, 0.3928, 0.8801], ["N", 0.2014, 0.4456, 0.5474], ["O", 0.7228, 0.2222, 0.8787], ["O", 0.3863, 0.8747, 0.4404], ["O", 0.0568, 0.1629, 0.6371], ["O", 0.0644, 0.1721, 0.5463], ["O", 0.7071, 0.7129, 0.5988], ["La", 0.4938, 0.2433, 0.4607], ["Y", 0.4426, 0.3063, 0.7752], ["O", 0.9172, 0.9526, 0.5463], ["O", 0.3049, 0.8568, 0.7919], ["Y", 0.1356, 0.7332, 0.8253], ["O", 0.269, 0.4985, 0.6434], ["N", 0.5458, 0.8596, 0.7023], ["O", 0.7843, 0.5097, 0.529], ["O", 0.6198, 0.6224, 0.4368], ["La", 0.7767, 0.2434, 0.7281], ["O", 0.6172, 0.4154, 0.5948], ["Y", 0.3646, 0.5269, 0.7049], ["O", 0.4614, 0.613, 0.5327], ["Y", 0.9079, 0.1311, 0.5904], ["N", 0.1984, 0.7517, 0.4753], ["N", 0.7657, 0.7742, 0.478], ["O", 0.4723, 0.6932, 0.9499], ["Y", 0.1773, 0.1891, 0.7253], ["N", 0.2998, 0.0515, 0.6889], ["O", 0.4614, 0.4554, 0.4581], ["La", 0.9807, 0.5418, 0.7393], ["N", 0.4804, 0.5209, 0.7645], ["O", 0.9295, 0.2703, 0.791], ["O", 0.8451, 0.9674, 0.6356], ["O", 0.2064, 0.0769, 0.9574], ["O", 0.4858, 0.2605, 0.53], ["Y", 0.2687, 0.7452, 0.9266], ["O", 0.3707, 0.3196, 0.712], ["Y", 0.6591, 0.6649, 0.5305], ["Y", 0.517, 0.769, 0.6357], ["Y", 0.0888, 0.2964, 0.9308], ["O", 0.8722, 0.3336, 0.585], ["O", 0.0844, 0.7602, 0.9557], ["O", 0.4387, 0.058, 0.8707], ["Y", 0.6369, 0.9569, 0.7647], ["O", 0.7163, 0.2423, 0.4713], ["O", 0.2113, 0.8786, 0.8803], ["Y", 0.7039, 0.3266, 0.5425], ["O", 0.9552, 0.9392, 0.4609], ["O", 0.2731, 0.2863, 0.469], ["O", 0.3363, 0.7596, 0.6036], ["O", 0.7118, 0.0226, 0.9485], ["N", 0.261, 0.2113, 0.7893], ["O", 0.5766, 0.8883, 0.5351], ["Y", 0.1209, 0.3589, 0.6368], ["O", 0.2856, 0.6332, 0.8665], ["O", 0.5697, 0.0326, 0.4591], ["N", 0.2948, 0.0192, 0.5418], ["O", 0.649, 0.1905, 0.6732], ["O", 0.9823, 0.7492, 0.8705], ["O", 0.5527, 0.2223, 0.9551], ["La", 0.3655, 0.8155, 0.5291], ["Y", 0.343, 0.459, 0.9013], ["Y", 0.7679, 0.2188, 0.9425], ["O", 0.0898, 0.3697, 0.7034], ["La", 0.4137, 0.4653, 0.5911], ["O", 0.109, 0.5319, 0.7987], ["Y", 0.0963, 0.0141, 0.5109], ["La", 0.9632, 0.5898, 0.9186], ["Y", 0.507, 0.0729, 0.5633], ["Y", 0.6304, 0.6294, 0.9107], ["La", 0.2152, 0.0248, 0.6226]]}, "structure_after_r2scan": {"lattice_angstrom": [[10.88, 0.0, 0.0], [0.0, 10.88, 0.0], [0.0, 0.0, 32.081]], "sites_fractional": [["Si", 0.014, 0.0146, 0.4215], ["Si", 0.2127, 0.2163, 0.4282], ["Si", 0.9813, 0.477, 0.4247], ["Si", 0.2615, 0.7847, 0.4292], ["Si", 0.4893, 0.9684, 0.4229], ["Si", 0.7747, 0.2732, 0.4261], ["Si", 0.5188, 0.5242, 0.4193], ["Si", 0.7245, 0.7285, 0.4302], ["Si", 0.1247, 0.3688, 0.3835], ["Si", 0.3706, 0.1196, 0.384], ["Si", 0.1261, 0.8776, 0.3807], ["Si", 0.3664, 0.6334, 0.3837], ["Si", 0.6293, 0.3764, 0.3807], ["Si", 0.8703, 0.1256, 0.3827], ["Si", 0.6277, 0.8644, 0.3813], ["Si", 0.8746, 0.6278, 0.3852], ["Si", 0.9976, 0.2488, 0.3395], ["Si", 0.2503, 0.0001, 0.3384], ["Si", 0.0002, 0.7485, 0.3401], ["Si", 0.249, 0.4989, 0.3409], ["Si", 0.4984, 0.2476, 0.3405], ["Si", 0.7482, 0.9984, 0.3399], ["Si", 0.4967, 0.7475, 0.3388], ["Si", 0.7542, 0.5032, 0.3393], ["Si", 0.125, 0.125, 0.2967], ["Si", 0.375, 0.375, 0.2967], ["Si", 0.125, 0.625, 0.2967], ["Si", 0.375, 0.875, 0.2967], ["Si", 0.625, 0.125, 0.2967], ["Si", 0.875, 0.375, 0.2967], ["Si", 0.625, 0.625, 0.2967], ["Si", 0.875, 0.875, 0.2967], ["Si", 0.0, 0.0, 0.2543], ["Si", 0.25, 0.25, 0.2543], ["Si", 0.0, 0.5, 0.2543], ["Si", 0.25, 0.75, 0.2543], ["Si", 0.5, 0.0, 0.2543], ["Si", 0.75, 0.25, 0.2543], ["Si", 0.5, 0.5, 0.2543], ["Si", 0.75, 0.75, 0.2543], ["Si", 0.125, 0.375, 0.212], ["Si", 0.375, 0.125, 0.212], ["Si", 0.125, 0.875, 0.212], ["Si", 0.375, 0.625, 0.212], ["Si", 0.625, 0.375, 0.212], ["Si", 0.875, 0.125, 0.212], ["Si", 0.625, 0.875, 0.212], ["Si", 0.875, 0.625, 0.212], ["Si", 0.0, 0.25, 0.1696], ["Si", 0.25, 0.0, 0.1696], ["Si", 0.0, 0.75, 0.1696], ["Si", 0.25, 0.5, 0.1696], ["Si", 0.5, 0.25, 0.1696], ["Si", 0.75, 0.0, 0.1696], ["Si", 0.5, 0.75, 0.1696], ["Si", 0.75, 0.5, 0.1696], ["Si", 0.125, 0.125, 0.1272], ["Si", 0.375, 0.375, 0.1272], ["Si", 0.125, 0.625, 0.1272], ["Si", 0.375, 0.875, 0.1272], ["Si", 0.625, 0.125, 0.1272], ["Si", 0.875, 0.375, 0.1272], ["Si", 0.625, 0.625, 0.1272], ["Si", 0.875, 0.875, 0.1272], ["Si", 0.9955, 0.0046, 0.0858], ["Si", 0.255, 0.2447, 0.0851], ["Si", 0.0039, 0.5006, 0.0849], ["Si", 0.2459, 0.7517, 0.0843], ["Si", 0.5042, 0.9989, 0.0819], ["Si", 0.743, 0.2539, 0.0839], ["Si", 0.4951, 0.5069, 0.0832], ["Si", 0.7506, 0.7483, 0.0822], ["Si", 0.1347, 0.3726, 0.0433], ["Si", 0.3856, 0.1341, 0.0399], ["Si", 0.1291, 0.8926, 0.0444], ["Si", 0.3595, 0.6226, 0.0393], ["Si", 0.628, 0.3897, 0.0405], ["Si", 0.8546, 0.1092, 0.0422], ["Si", 0.6194, 0.8642, 0.0362], ["Si", 0.8952, 0.6341, 0.0412], ["Si", 0.9585, 0.2778, 0.0198], ["Si", 0.2664, 0.9971, 0.9989], ["Si", 0.9984, 0.7914, 0.9992], ["Si", 0.2587, 0.4758, 0.9917], ["Si", 0.4848, 0.2887, 0.9969], ["Si", 0.7659, 0.9585, 0.9916], ["Si", 0.4534, 0.7712, 0.9955], ["Si", 0.7888, 0.4894, 0.002], ["O", 0.8793, 0.3744, 0.4378], ["Y", 0.9494, 0.021, 0.7937], ["O", 0.5124, 0.9911, 0.6235], ["Y", 0.2583, 0.2349, 0.5434], ["N", 0.2489, 0.2816, 0.8875], ["N", 0.3709, 0.3746, 0.9744], ["Y", 0.9779, 0.731, 0.4815], ["Y", 0.3696, 0.1554, 0.9245], ["N", 0.3542, 0.8821, 0.9787], ["Y", 0.7433, 0.9719, 0.5017], ["Y", 0.9009, 0.8019, 0.5954], ["N", 0.8855, 0.8738, 0.9769], ["La", 0.801, 0.3869, 0.8399], ["La", 0.7722, 0.4919, 0.632], ["N", 0.1831, 0.5183, 0.9473], ["O", 0.0084, 0.5321, 0.6191], ["O", 0.0475, 0.0311, 0.7349], ["La", 0.4626, 0.6579, 0.8192], ["Y", 0.4401, 0.1807, 0.6649], ["Y", 0.6736, 0.9943, 0.6649], ["N", 0.1182, 0.1061, 0.4459], ["O", 0.9805, 0.8136, 0.7882], ["O", 0.7686, 0.9622, 0.819], ["La", 0.6426, 0.0063, 0.8767], ["O", 0.063, 0.837, 0.6375], ["Y", 0.3408, 0.8684, 0.7228], ["O", 0.6, 0.1692, 0.7686], ["N", 0.3205, 0.235, 0.6108], ["O", 0.0307, 0.5296, 0.47], ["Y", 0.2688, 0.0276, 0.8318], ["O", 0.7896, 0.0034, 0.7259], ["Y", 0.1165, 0.3248, 0.8248], ["O", 0.6455, 0.7914, 0.8734], ["La", 0.6672, 0.6275, 0.7298], ["O", 0.987, 0.6875, 0.5455], ["O", 0.5276, 0.5832, 0.6651], ["O", 0.6353, 0.7592, 0.7862], ["O", 0.8129, 0.5595, 0.785], ["O", 0.7896, 0.4372, 0.702], ["O", 0.9544, 0.1525, 0.9333], ["O", 0.8758, 0.7039, 0.7013], ["O", 0.7942, 0.5756, 0.8735], ["O", 0.754, 0.5582, 0.9587], ["O", 0.7157, 0.1126, 0.5541], ["O", 0.2557, 0.6985, 0.6986], ["Y", 0.8108, 0.7351, 0.8268], ["Y", 0.1762, 0.6685, 0.6356], ["La", 0.0283, 0.9603, 0.9116], ["N", 0.8833, 0.3689, 0.9854], ["Y", 0.9525, 0.891, 0.6967], ["O", 0.0695, 0.057, 0.8446], ["Y", 0.988, 0.4839, 0.5509], ["O", 0.5187, 0.517, 0.8729], ["La", 0.2594, 0.5153, 0.4851], ["O", 0.9872, 0.3903, 0.8819], ["N", 0.2025, 0.4405, 0.5474], ["O", 0.7227, 0.2232, 0.8805], ["O", 0.3849, 0.8722, 0.4418], ["O", 0.0548, 0.155, 0.6391], ["O", 0.0697, 0.1616, 0.5484], ["O", 0.7102, 0.7066, 0.6002], ["La", 0.4952, 0.2418, 0.461], ["Y", 0.4406, 0.2986, 0.7745], ["O", 0.9221, 0.9461, 0.5472], ["O", 0.3069, 0.8521, 0.7925], ["Y", 0.1341, 0.7286, 0.8261], ["O", 0.271, 0.4924, 0.6435], ["N", 0.549, 0.8542, 0.703], ["O", 0.7836, 0.5041, 0.532], ["O", 0.619, 0.621, 0.4392], ["La", 0.7724, 0.2406, 0.7291], ["O", 0.6164, 0.4023, 0.5962], ["Y", 0.3681, 0.5191, 0.7042], ["O", 0.4668, 0.61, 0.536], ["Y", 0.9105, 0.1235, 0.5907], ["N", 0.1972, 0.7499, 0.476], ["N", 0.7676, 0.771, 0.4785], ["O", 0.4705, 0.6927, 0.9511], ["Y", 0.1776, 0.1821, 0.7245], ["N", 0.3008, 0.0432, 0.6886], ["O", 0.46, 0.4547, 0.4593], ["La", 0.9801, 0.5343, 0.7395], ["N", 0.4792, 0.5141, 0.7653], ["O", 0.9297, 0.2693, 0.7914], ["O", 0.8471, 0.9607, 0.6361], ["O", 0.2064, 0.0745, 0.9586], ["O", 0.4865, 0.2532, 0.5309], ["Y", 0.2669, 0.7448, 0.9276], ["O", 0.3742, 0.3112, 0.7114], ["Y", 0.661, 0.6627, 0.531], ["Y", 0.5186, 0.7648, 0.635], ["Y", 0.0901, 0.2976, 0.9316], ["O", 0.8742, 0.3258, 0.5853], ["O", 0.083, 0.761, 0.9574], ["O", 0.4372, 0.056, 0.8709], ["Y", 0.6365, 0.9531, 0.7644], ["O", 0.7189, 0.2326, 0.4715], ["O", 0.2122, 0.8801, 0.882], ["Y", 0.705, 0.3189, 0.5432], ["O", 0.9525, 0.9398, 0.4616], ["O", 0.2746, 0.282, 0.4697], ["O", 0.3356, 0.7566, 0.605], ["O", 0.7109, 0.023, 0.9495], ["N", 0.2581, 0.2071, 0.7894], ["O", 0.5794, 0.879, 0.5362], ["Y", 0.1236, 0.3504, 0.6364], ["O", 0.283, 0.6324, 0.8679], ["O", 0.5657, 0.0275, 0.462], ["N", 0.2967, 0.0104, 0.5429], ["O", 0.6492, 0.1848, 0.6738], ["O", 0.9833, 0.7472, 0.8724], ["O", 0.5488, 0.2224, 0.956], ["La", 0.3647, 0.8068, 0.5296], ["Y", 0.3428, 0.4602, 0.9023], ["Y", 0.7661, 0.2198, 0.9442], ["O", 0.093, 0.3654, 0.7033], ["La", 0.414, 0.4589, 0.5905], ["O", 0.1047, 0.5284, 0.8006], ["Y", 0.0991, 0.0064, 0.5109], ["La", 0.9623, 0.5889, 0.92], ["Y", 0.51, 0.0623, 0.5618], ["Y", 0.6303, 0.6322, 0.9119], ["La", 0.2146, 0.0176, 0.622]]}, "definitions": "The barrier for holes is the channel's valence edge less the insulator's, and that for electrons is the insulator's conduction edge less the channel's. By our own rule, the glass's valence edge passes over one filled level for every 20 anions, which in oxides usually puts it 0.2 to 0.7 eV under the highest, and with nitrogen can put it further. Its conduction edge passes over up to as many empty levels that are spread over fewer than ten atoms.", "run_times": ["r²SCAN and HSE06 on the channel's crystal in our DFT code (8 atoms): 26 s on 16 vCPUs (Intel Xeon).", "melt, quench and vibrations of the glass with PET-MAD, 6 runs (97 atoms): 1,737 to 1,925 s each on 4 vCPUs (AMD EPYC).", "r²SCAN relaxation of the glass in our DFT code, 6 runs (97 atoms): 160 to 676 s each on 16 vCPUs (AMD EPYC, Intel Xeon).", "levels of the glass in our DFT code, once with HSE06 and twice with dielectric-dependent PBE0, 6 runs (97 atoms): 251 to 641 s each on 16 vCPUs (AMD EPYC, Intel Xeon).", "melt and quench of the insulator on the channel with PET-MAD, 10 runs (211 atoms): 468 to 2,856 s each on 16 vCPUs (AMD EPYC, Intel Xeon).", "r²SCAN relaxation of the stack in our DFT code, 10 runs (211 atoms): 147 to 330 s each on 16 vCPUs (AMD EPYC, Intel Xeon)."]}